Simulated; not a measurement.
{"formula": "Rb4P2S6·6H2O", "space_group": "P2_1/c", "property": "relaxed structure and formation energy", "method": {"name": "r²SCAN", "program": "dft", "known_error": "On compounds other than oxides and halides in our tests, it missed measured formation enthalpies by 0.06 eV per atom and volumes by 1.6% on average. Its competing phases and elements may have used any of our builds. Put on one zero, their energies agreed within 0.13 meV per atom in nine of ten, but about one magnetic run in fifty ended in another state."}, "notes": ["The hull is built from a list of measured and predicted phases of these elements, in the same method. Most of those were relaxed by a learned potential and then loosely by DFT, which in a few left the potential's cell as it was.", "The formation energy leaves out zero-point energy, which matters with so much hydrogen.", "A label such as Rb1 counts that element's sites, in the structure's order.", "Our list of phases has no other structure of this formula, so none was compared.", "The gap in r²SCAN is typically 20 to 30% too narrow, by our tests."], "values": {"formation_energy_eV_per_atom": -1.078, "energy_above_hull_meV_per_atom": 6, "cohesive_energy_eV_per_atom": 3.5, "band_gap_eV": 3.83, "gap_is_direct": false, "least_direct_gap_eV": 3.85, "density_g_per_cm3": 2.41, "volume_Å3_per_atom": 16.17, "magnetic_order": "none", "dimensions_of_bonding": 3, "is_polar": false, "nearest_neighbours_Å": {"H–O": 0.98, "P–S": 2.03, "Rb–O": 2.89}, "neighbours": {"Rb1": "3 O (1 at 3.00, 1 at 3.35 and 1 at 3.65 Å) and 7 S at 3.50 to 3.76 Å [1 more O at 4.18 Å]", "Rb2": "4 O (2 at 2.89 to 2.91 and 2 at 3.37 to 3.72 Å, the nearest two 121° apart) and 5 S at 3.35 to 3.55 Å [1 more O at 4.06 Å]", "H1, H4 and H6": "1 O at 0.98 Å, facing 1 S at 2.26 to 2.35 Å (O–H···S 165 to 167°)", "H2, H3 and H5": "1 O at 0.98 Å, facing 1 O at 1.76 to 1.83 Å (O–H···O 161 to 166°)", "P": "3 S at 2.03 Å and 1 P at 2.27 Å", "O1 and O3": "2 H at 0.98 Å (106° apart) and 2 Rb (1 at 2.89 to 2.91 and 1 at 3.35 to 3.65 Å) (Rb–O–Rb 102 to 105°)", "O2": "2 H at 0.98 Å (106° apart) and 3 Rb (1 at 3.00, 1 at 3.37 and 1 at 3.72 Å)", "S1, S2 and S3": "1 P at 2.03 Å and 4 Rb at 3.35 to 3.76 Å"}, "shortest_distances_of_other_pairs_Å": {"Rb–P": 3.92}, "lowest_mixture_of_other_formulas": [{"formula": "RbH2PO4", "space_group": "Fdd2", "share_of_atoms": 0.4, "formation_energy_eV_per_atom": -1.96, "structure_is_from": "the Materials Project"}, {"formula": "H2S", "space_group": "Pbcm", "share_of_atoms": 0.3, "formation_energy_eV_per_atom": -0.171, "structure_is_from": "the Materials Project"}, {"formula": "Rb3PS4", "space_group": "Pnma", "share_of_atoms": 0.133, "formation_energy_eV_per_atom": -1.19, "structure_is_from": "the Materials Project"}, {"formula": "RbSH", "space_group": "P2_1/m", "share_of_atoms": 0.1, "formation_energy_eV_per_atom": -0.905, "structure_is_from": "the Materials Project"}, {"formula": "H2", "share_of_atoms": 0.067}], "energy_above_that_mixture_meV_per_atom": 6}, "structure": {"cell": {"a": 9.101, "b": 12.833, "c": 9.164, "beta": 114.94}, "sites": [["Rb", "4e", 0.1077, 0.1881, 0.1766], ["Rb", "4e", 0.3516, 0.6343, 0.8984], ["H", "4e", 0.2214, 0.5507, 0.4722], ["H", "4e", 0.3734, 0.6238, 0.5455], ["H", "4e", 0.3956, 0.0304, 0.1647], ["H", "4e", 0.3796, 0.1553, 0.8321], ["H", "4e", 0.4121, 0.158, 0.0141], ["H", "4e", 0.4565, 0.605, 0.2532], ["P", "4e", 0.1127, 0.5007, 0.1179], ["O", "4e", 0.2951, 0.5848, 0.5718], ["O", "4e", 0.4253, 0.1023, 0.2036], ["O", "4e", 0.4432, 0.1904, 0.9345], ["S", "4e", 0.0466, 0.0585, 0.7867], ["S", "4e", 0.1819, 0.652, 0.1584], ["S", "4e", 0.2728, 0.0914, 0.5773]], "relaxed_in": "r²SCAN", "before_relaxation": {"source": "a calculated one from the Materials Project", "space_group": "P2_1/c", "cell": {"a": 9.247, "b": 13.054, "c": 9.344, "beta": 115.5}, "sites": [["Rb", "4e", 0.111, 0.1902, 0.1826], ["Rb", "4e", 0.3464, 0.6277, 0.901], ["H", "4e", 0.2071, 0.5491, 0.4751], ["H", "4e", 0.3537, 0.6265, 0.5523], ["H", "4e", 0.3924, 0.0304, 0.159], ["H", "4e", 0.4003, 0.1585, 0.8319], ["H", "4e", 0.4429, 0.1566, 0.0156], ["H", "4e", 0.4523, 0.5999, 0.2539], ["P", "4e", 0.1123, 0.5, 0.1184], ["O", "4e", 0.2777, 0.5834, 0.5761], ["O", "4e", 0.4289, 0.1018, 0.194], ["O", "4e", 0.4708, 0.1903, 0.9358], ["S", "4e", 0.0443, 0.0558, 0.7834], ["S", "4e", 0.1849, 0.6485, 0.1578], ["S", "4e", 0.2705, 0.0941, 0.5828]]}}, "notes_on_the_results": {"notes": ["DFT reaches this structure both by itself and after a learned potential has taken the relaxation's first steps. No distortion of lower symmetry was looked for, except any that an order of spins or orbitals brings, so the crystal may be unstable against one.", "The formation energy is relative to bcc Rb, H₂ molecules, black P (measured enthalpies usually start from red P or else from white P, which lies higher), O₂ molecules and orthorhombic S₈.", "The relaxed crystal is itself among the listed phases, one from the Materials Project, and the Materials Project or the COD lists a sample in its space group.", "No moments survive from a start with parallel spins.", "The band gap is indirect, from Γ to a point near k = (0.23, 0, 0.34). The least direct gap lies at a point near k = (0.2, 0, 0.31). Here k is in the reciprocal axes of the conventional cell."]}, "run_times": {"relaxation_and_ground_state": ["The learned potential PET-MAD, first guess at the structure, which DFT may not use (60 atoms): 23 s on 4 vCPUs (AMD EPYC).", "r²SCAN single point, 3 runs (60 atoms): from 19 s (12 k-points, spin-polarised) to 27 s (48 k-points) on 16 vCPUs (AMD EPYC), summing to 66 s.", "r²SCAN relaxation, 2 runs (60 atoms, 7 steps): 17 s (8 k-points) and 24 s (12 k-points) on 16 vCPUs (AMD EPYC).", "r²SCAN single point with band energies, 3 runs (60 atoms, 12 k-points): from 24 s (bands at 26 k-points) to 37 s (bands at 49 k-points) on 16 vCPUs (AMD EPYC), summing to 85 s.", "Together these used 53 vCPU-minutes."]}}